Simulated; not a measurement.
{"formula": "Co2FeGe", "space_group": "Fm-3m", "property": "dilute substitutional solute", "of": {"solute": "Ba"}, "method": {"name": "r²SCAN supercell, relaxed in a fixed cell and corrected for its strain", "program": "dft", "known_error": "In pure non-magnetic metals, plain r²SCAN missed 22 measured heats of solution by 0.13 eV on average and up to 0.5, 32 changes of volume by 0.6 Å³ and up to 3.8, with transition metals' the worst, and 18 bindings with a vacancy by 0.07 eV and up to 0.2, and all three heats at saturation were 0.3 to 0.7 eV too high; no compound was checked; no magnet was checked in this functional."}, "notes": ["One atom of Ba took the place of one of Fe or Ge or Co in a ferromagnetic supercell of 64 atoms that repeats every 9.9 Å, and the atoms were relaxed in the fixed cell. Each of three unlike sites was calculated.", "The remaining notes are on the crystal's structure and ground state.", "r²SCAN can give a metal moments that are too large, or that the real one lacks, and can choose the wrong order."], "caution": "Some of these results are doubtful; see the notes after them.", "values": {"replaces": "Fe", "heat_of_solution_from_its_element_eV": 5.29, "chemical_potential_of_the_replaced_atom_for_that_heat_from_its_element_eV": -0.61, "heat_of_solution_at_saturation_eV": 6.6, "change_of_volume_Å3_per_solute_atom": 20.0}, "structure": {"cell": {"a": 5.703}, "sites": [["Co", "8c", 0.25, 0.25, 0.25], ["Fe", "4a", 0, 0, 0], ["Ge", "4b", 0.5, 0.5, 0.5]], "relaxed_in": "r²SCAN", "starting_structure": "a calculated one from the Materials Project"}, "ground_state": {"method": "r²SCAN", "program": "dft", "energy_above_hull_meV_per_atom": 0, "magnetic_order": "ferromagnetic"}, "notes_on_the_results": {"notes": ["Its heat of solution on Fe is 5.29 eV, counted from bcc Ba (space group Im-3m). That is for the growth of the host that favours the solute most, with a chemical potential, counted from the element at 0 K, of −0.61 eV for Fe, in equilibrium with elemental Co and solid CoGe (structure by analogy). The heat would be 7.19 eV on Ge and 8.55 eV on Co, in the growth that favours each. So those differences needn't be site preferences. The Ba prefers the site of Fe to that of Ge by 2.08 eV where the host is grown poorest in Fe, the site of Fe to that of Ge by 1.71 eV where it is poorest in Ge, and the site of Fe to that of Ge by 1.78 eV where it is poorest in Co. At saturation the heat on Fe is 6.60 eV, with chemical potentials, counted from the elements at 0 K, of −1.13 eV for Ba and −0.44 eV for Fe, in equilibrium with elemental Co, solid BaGe₂ from the Materials Project and solid Fe₃Co₄ from Alexandria. That heat depends on how stable solid Fe₃Co₄ really is, for which only a predicted structure was used. The higher the heat at saturation, the less dissolves.", "With the Ba on Fe, relaxing moves the nearest atoms: 8 Co by 0.17 Å outwards; 6 Ge by 0.12 Å outwards. The Ba stays on the site, and as nearest neighbours has 8 Co at 2.64 Å and 6 Ge at 2.98 Å. By the cell's stress and the host's bulk modulus, each atom of Ba would swell the crystal by 20.0 Å³, or 173% of a mean atom's volume. For the fixed cell's strain, 0.23 eV has been taken off its energy there. For a large misfit, larger cells changed the heats by up to 0.2 eV in our three tests, and may change them by more. The Ba has next to no moment. It changes the crystal's net moment by −6.00 μB.", "On Ge the Ba would change the volume by +17.8 Å³, and has 8 Co at 2.60 Å and 6 Fe at 2.95 Å. On Co it would change the volume by +26.2 Å³, and has 4 Fe at 2.54 to 2.80 Å, 4 Ge at 2.62 to 2.83 Å and 6 Co at 2.76 to 3.17 Å.", "No site between the atoms was calculated. Each cell was relaxed again after the Ba had been pushed 0.3 Å off its place, so that no symmetry could hold it. That lowered the cell's energy by 0.03 eV for the lone Ba on Co, and the results above are for that form. A lower form may still have been missed. Zero-point motion and the entropy of vibrations are left out."]}, "run_times": {"this_property": ["Choice of a supercell: 4 s on 16 vCPUs (AMD EPYC).", "r²SCAN single point (4 atoms, 3,456 k-points, spin-polarised): 11 s on 4 vCPUs (AMD EPYC).", "r²SCAN single point, 2 runs (4 atoms, 3,456 k-points, spin-polarised): 10 s each on 4 vCPUs (AMD EPYC).", "r²SCAN single point, 3 runs (64 atoms, 6×6×6 k-mesh, spin-polarised): 75 s to 2.8 min each on 16 vCPUs (AMD EPYC), summing to 5.4 min.", "r²SCAN single point (64 atoms, 6×6×6 k-mesh, spin-polarised): 17 min on 32 vCPUs (Intel Xeon).", "r²SCAN relaxation in a fixed cell, 10 runs (64 atoms, 3×3×3 k-mesh, spin-polarised): from 28 s (4 steps) to 5.7 min (7 steps) on 16 vCPUs (AMD EPYC), summing to 23 min.", "Together these used 17 vCPU-hours.", "Its runs, timed or not, include those on the perfect crystal, but not any shared ones behind its elements' energies and its competing phases."]}}